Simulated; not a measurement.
{"pair": "Ne–Re", "atomic_numbers": [10, 75], "series": ["Short-range repulsion between Ne and another atom", "Short-range repulsion between Re and another atom"], "about": "The energy of two neutral atoms as they're pushed together, over that of the separate atoms in the same method. It sets how an ion scatters and slows in plasma etching, sputtering and implantation. Each value is that of the lowest electronic state found with the nuclei at rest. A real collision can be too fast to stay in that state, and can eject electrons, and in a solid the neighbours change the last few eV.", "method": "All-electron calculations in PySCF, spin-unrestricted, with scalar relativity (spin-free X2C), Gaussian nuclei, density fitting and no spin–orbit coupling. The basis is Dyall's uncontracted all-electron triple-zeta one, to which we added even-tempered diffuse functions, and d and f functions in its gaps. It has no counterpoise correction. Of the functionals, r²SCAN is the main one, and only ωB97M-V has a term for dispersion.", "search": "At each distance r²SCAN searched the spins and the numbers of filled σ, π, δ and φ orbitals, in the like double-zeta basis, with real orbitals and the symmetry C2v. It moved one electron at a time, tried the neighbouring distances' configurations and orbitals, and tried opposite spins on the two atoms. The other methods ranked up to twelve of its configurations within 2 eV of its lowest, in that basis. Its own lowest few and each of theirs were then run in the triple-zeta basis, where each method gives its lowest. They all start from r²SCAN's orbitals, so they can miss a state that it puts higher or lacks, as where Hartree–Fock would part the two spins further, or slide into another of the same symmetry. No solution's stability was tested, so one may be a saddle point, and too high. For each free atom, up to eight within 2 eV were run in every method. A d-block atom was also run from every high-spin filling of its s and d orbitals, and of their hybrids. Under about 100 eV, Hartree–Fock then made a like search of its own for the pair, and gives the lower of its two results. MP2 and CCSD(T) weren't run on that search's states.", "correlated_methods": "CCSD(T) is unrestricted MP2 in the triple-zeta basis, plus the difference between CCSD(T) and MP2 in the double-zeta one, without its highest empty orbitals. For the pair it's the lowest over the configurations that are lowest in r²SCAN, ωB97M-V or MP2. A run with an amplitude over 0.6 has broken down, and isn't counted, for the pair or for an atom. CCSD(T) also needs the same Hartree–Fock determinant in both bases. So under 100 eV it isn't given where a jump in the difference between their MP2 correlation energies suggests otherwise, as at about 0.2% of points. MP2 and CCSD(T) correlate the outer 35 of the 85 electrons, and are given only at distances where a gap still lies between those and the rest. In MP2 tests of four heavy pairs that freeze shallow shells, that raised the repulsion by up to 4% at 20 to 110 eV, and by up to 16% at a few eV.", "formulas": "ZBL, Kr–C and Molière aren't calculations of this pair. They're the general screened Coulomb formulas that simulators of sputtering and implantation use, with the last two on Firsov's screening length, as in SDTrimSP's manual (Mutzke et al., report IPP 2019-02).", "numerical_checks": "A sample of 89 pairs was searched again, about twice as widely. Atoms with open d shells are the hardest to search, and there is one such atom in 39 of those pairs, and two in 14. Of the sample's 1845 distances, the second search was over 0.05 eV lower at 5 (at worst by 0.08 eV, for Mg–La at 2.2 Å, or 4% of its energy of 2.11 eV), and the first at 4 (at worst by 0.12 eV, for Br–Zr at 2 Å, or 7.1% of its energy of -1.67 eV). At 24 test geometries of 12 pairs, a much finer grid, exact integrals on the same density, and dropping fewer nearly dependent functions each moved r²SCAN's repulsion by at most 0.004 eV, and at most 0.7%.", "lab_check": "This sort of pair hasn't been checked against measurements, which we have only for pairs of noble gases. Pairs of noble gases missed our check against 26 curves of 14 pairs, which were fitted to the scattering of fast beams between 1954 and 1974, and mostly come from one review (Leonas, Sov. Phys. Usp. 15, 266 (1973)). At the middles of those curves, from 0.4 to 78 eV, r²SCAN's closest approach is off by a mean 5.4% (the mark was 5%, the signed mean is +3.7% and the worst 13%), CCSD(T)'s by 5.4% and the ZBL formula's by 9.7%. In its changes between pairs, of a mean 0.61 Å, r²SCAN is off by 21% (the mark was a third), with the right sign in 219 of the 222 over 0.1 Å.", "doubts": ["All the methods lack spin–orbit coupling, which is strong in Re. In rough tests of six pairs with W, Pt, Pb or Bi (smeared r²SCAN without spin, in the double-zeta basis), it raised the repulsion by 8 to 48% at 2 to 5 eV, and moved it by up to 5% near 35 eV, and by at most 0.6% over 200 eV. So the last few eV are probably too low, and the free atom's spin needn't be the real one's."], "free_atoms_in_r²SCAN": {"Ne": {"spin": 0, "highest_filled_level_eV": -13.97}, "Re": {"spin": 5, "highest_filled_level_eV": -4.91}}, "energies_eV": [{"distance_Å": 0.25, "r²SCAN": 7168.1, "LDA": 7157.7, "PBE0": 7166.8, "ωB97M-V": 7169.5, "Hartree–Fock": 7169.0, "MP2": 7167.8, "CCSD(T)": 7168.4, "ZBL": 7878.7, "Kr–C": 7400.7, "Molière": 7444.0}, {"distance_Å": 0.3, "r²SCAN": 4596.1, "LDA": 4587.8, "PBE0": 4595.1, "ωB97M-V": 4597.4, "Hartree–Fock": 4597.5, "MP2": 4593.7, "CCSD(T)": 4595.2, "ZBL": 5111.7, "Kr–C": 4804.8, "Molière": 5016.5}, {"distance_Å": 0.35, "r²SCAN": 3054.2, "LDA": 3047.4, "PBE0": 3053.4, "ωB97M-V": 3055.2, "Hartree–Fock": 3054.7, "ZBL": 3461.5, "Kr–C": 3249.5, "Molière": 3537.0}, {"distance_Å": 0.4, "r²SCAN": 2113.3, "LDA": 2107.2, "PBE0": 2112.7, "ωB97M-V": 2114.4, "Hartree–Fock": 2114.5, "ZBL": 2423.8, "Kr–C": 2267.4, "Molière": 2574.0}, {"distance_Å": 0.45, "r²SCAN": 1508.4, "LDA": 1502.8, "PBE0": 1508.0, "ωB97M-V": 1509.6, "Hartree–Fock": 1510.3, "ZBL": 1743.4, "Kr–C": 1622.5, "Molière": 1916.2}, {"distance_Å": 0.5, "r²SCAN": 1096.9, "LDA": 1091.8, "PBE0": 1096.6, "ωB97M-V": 1098.1, "Hartree–Fock": 1099.2, "ZBL": 1281.9, "Kr–C": 1185.5, "Molière": 1450.6}, {"distance_Å": 0.6, "r²SCAN": 596.0, "LDA": 592.0, "PBE0": 595.9, "ωB97M-V": 597.1, "Hartree–Fock": 598.0, "MP2": 594.1, "CCSD(T)": 595.3, "ZBL": 729.9, "Kr–C": 665.5, "Molière": 861.2}, {"distance_Å": 0.7, "r²SCAN": 336.6, "LDA": 333.1, "PBE0": 336.4, "ωB97M-V": 337.2, "Hartree–Fock": 338.7, "MP2": 335.2, "CCSD(T)": 335.9, "ZBL": 437.9, "Kr–C": 393.7, "Molière": 528.2}, {"distance_Å": 0.8, "r²SCAN": 200.2, "LDA": 197.1, "PBE0": 199.9, "ωB97M-V": 200.6, "Hartree–Fock": 202.4, "MP2": 199.2, "CCSD(T)": 199.7, "ZBL": 273.1, "Kr–C": 242.1, "Molière": 331.2}, {"distance_Å": 0.9, "r²SCAN": 124.8, "LDA": 121.9, "PBE0": 124.7, "ωB97M-V": 125.1, "Hartree–Fock": 127.5, "MP2": 124.2, "CCSD(T)": 124.7, "ZBL": 175.5, "Kr–C": 153.3, "Molière": 211.1}, {"distance_Å": 1.0, "r²SCAN": 80.15, "LDA": 77.39, "PBE0": 80.11, "ωB97M-V": 80.55, "Hartree–Fock": 83.67, "MP2": 79.99, "CCSD(T)": 80.44, "ZBL": 115.6, "Kr–C": 99.27, "Molière": 136.2}, {"distance_Å": 1.1, "r²SCAN": 51.98, "LDA": 49.53, "PBE0": 52.04, "ωB97M-V": 52.47, "Hartree–Fock": 55.84, "MP2": 51.91, "CCSD(T)": 52.4, "ZBL": 77.73, "Kr–C": 65.36, "Molière": 88.83}, {"distance_Å": 1.2, "r²SCAN": 33.91, "LDA": 31.92, "PBE0": 34.17, "ωB97M-V": 34.55, "Hartree–Fock": 37.07, "MP2": 34.16, "CCSD(T)": 34.51, "ZBL": 53.24, "Kr–C": 43.59, "Molière": 58.4}, {"distance_Å": 1.3, "r²SCAN": 21.77, "LDA": 20.44, "PBE0": 22.08, "ωB97M-V": 22.5, "Hartree–Fock": 24.63, "MP2": 22.32, "CCSD(T)": 22.54, "ZBL": 37.08, "Kr–C": 29.38, "Molière": 38.67}, {"distance_Å": 1.4, "r²SCAN": 14.19, "LDA": 13.1, "PBE0": 14.51, "ωB97M-V": 14.85, "Hartree–Fock": 16.75, "MP2": 14.78, "CCSD(T)": 14.9, "ZBL": 26.23, "Kr–C": 19.96, "Molière": 25.75}, {"distance_Å": 1.5, "r²SCAN": 9.524, "LDA": 8.644, "PBE0": 9.85, "ωB97M-V": 10.12, "Hartree–Fock": 11.37, "MP2": 10.14, "CCSD(T)": 10.19, "ZBL": 18.81, "Kr–C": 13.65, "Molière": 17.24}, {"distance_Å": 1.6, "r²SCAN": 6.708, "LDA": 5.966, "PBE0": 7.037, "ωB97M-V": 7.196, "Hartree–Fock": 7.753, "MP2": 7.151, "CCSD(T)": 7.187, "ZBL": 13.66, "Kr–C": 9.383, "Molière": 11.59}, {"distance_Å": 1.8, "r²SCAN": 3.182, "LDA": 2.775, "PBE0": 3.351, "ωB97M-V": 3.45, "Hartree–Fock": 3.856, "MP2": 3.469, "CCSD(T)": 3.46, "ZBL": 7.463, "Kr–C": 4.495, "Molière": 5.302}, {"distance_Å": 2.0, "r²SCAN": 1.583, "LDA": 1.31, "PBE0": 1.73, "ωB97M-V": 1.791, "Hartree–Fock": 2.11, "MP2": 1.835, "CCSD(T)": 1.818, "ZBL": 4.24, "Kr–C": 2.183, "Molière": 2.455}, {"distance_Å": 2.2, "r²SCAN": 0.84, "LDA": 0.641, "PBE0": 0.953, "ωB97M-V": 0.985, "Hartree–Fock": 1.242, "MP2": 1.028, "CCSD(T)": 1.017, "ZBL": 2.486, "Kr–C": 1.071, "Molière": 1.148}, {"distance_Å": 2.4, "r²SCAN": 0.465, "LDA": 0.307, "PBE0": 0.541, "ωB97M-V": 0.552, "Hartree–Fock": 0.759, "MP2": 0.586, "CCSD(T)": 0.581, "ZBL": 1.494, "Kr–C": 0.53, "Molière": 0.541}, {"distance_Å": 2.6, "r²SCAN": 0.261, "LDA": 0.131, "PBE0": 0.308, "ωB97M-V": 0.304, "Hartree–Fock": 0.47, "MP2": 0.332, "CCSD(T)": 0.329, "ZBL": 0.916, "Kr–C": 0.264, "Molière": 0.257}, {"distance_Å": 2.8, "r²SCAN": 0.146, "LDA": 0.038, "PBE0": 0.171, "ωB97M-V": 0.16, "Hartree–Fock": 0.292, "MP2": 0.183, "CCSD(T)": 0.18, "ZBL": 0.57, "Kr–C": 0.133, "Molière": 0.123}, {"distance_Å": 3.0, "r²SCAN": 0.08, "LDA": -0.006, "PBE0": 0.091, "ωB97M-V": 0.079, "Hartree–Fock": 0.182, "MP2": 0.096, "CCSD(T)": 0.093, "ZBL": 0.359, "Kr–C": 0.067, "Molière": 0.059}, {"distance_Å": 3.25, "r²SCAN": 0.035, "LDA": -0.027, "PBE0": 0.038, "ωB97M-V": 0.026, "Hartree–Fock": 0.101, "MP2": 0.038, "CCSD(T)": 0.035, "ZBL": 0.204, "Kr–C": 0.029, "Molière": 0.024}], "closest_approach": {"about": "The turning point of a head-on collision with that energy in the centre-of-mass frame, by interpolating each method's energies.", "values": [{"energy_eV": 1, "distance_Å": {"r²SCAN": 2.143, "LDA": 2.075, "PBE0": 2.183, "ωB97M-V": 2.195, "Hartree–Fock": 2.287, "MP2": 2.21, "CCSD(T)": 2.206, "ZBL": 2.564, "Kr–C": 2.22, "Molière": 2.237}, "formulas'_errors_in_%_of_r²SCAN's_distance": {"ZBL": 19.6, "Kr–C": 3.6, "Molière": 4.4}, "of_the_methods_but_Hartree–Fock": {"spread_in_%_of_r²SCAN's_distance": 6.3, "against_ZBL": "all stop the atoms closer together"}}, {"energy_eV": 3, "distance_Å": {"r²SCAN": 1.816, "LDA": 1.779, "PBE0": 1.832, "ωB97M-V": 1.841, "Hartree–Fock": 1.88, "MP2": 1.844, "CCSD(T)": 1.842, "ZBL": 2.128, "Kr–C": 1.912, "Molière": 1.948}, "formulas'_errors_in_%_of_r²SCAN's_distance": {"ZBL": 17.2, "Kr–C": 5.2, "Molière": 7.2}, "of_the_methods_but_Hartree–Fock": {"spread_in_%_of_r²SCAN's_distance": 3.5, "against_ZBL": "all stop the atoms closer together"}}, {"energy_eV": 10, "distance_Å": {"r²SCAN": 1.487, "LDA": 1.464, "PBE0": 1.496, "ωB97M-V": 1.503, "Hartree–Fock": 1.533, "MP2": 1.504, "CCSD(T)": 1.505, "ZBL": 1.701, "Kr–C": 1.583, "Molière": 1.638}, "formulas'_errors_in_%_of_r²SCAN's_distance": {"ZBL": 14.4, "Kr–C": 6.4, "Molière": 10.1}, "of_the_methods_but_Hartree–Fock": {"spread_in_%_of_r²SCAN's_distance": 2.8, "against_ZBL": "all stop the atoms closer together"}}, {"energy_eV": 30, "distance_Å": {"r²SCAN": 1.228, "LDA": 1.214, "PBE0": 1.23, "ωB97M-V": 1.233, "Hartree–Fock": 1.251, "MP2": 1.231, "CCSD(T)": 1.233, "ZBL": 1.361, "Kr–C": 1.295, "Molière": 1.362}, "formulas'_errors_in_%_of_r²SCAN's_distance": {"ZBL": 10.8, "Kr–C": 5.4, "Molière": 11.0}, "of_the_methods_but_Hartree–Fock": {"spread_in_%_of_r²SCAN's_distance": 1.5, "against_ZBL": "all stop the atoms closer together"}}, {"energy_eV": 100, "distance_Å": {"r²SCAN": 0.95, "LDA": 0.943, "PBE0": 0.949, "ωB97M-V": 0.95, "Hartree–Fock": 0.957, "MP2": 0.949, "CCSD(T)": 0.95, "ZBL": 1.036, "Kr–C": 0.998, "Molière": 1.072}, "formulas'_errors_in_%_of_r²SCAN's_distance": {"ZBL": 9.1, "Kr–C": 5.1, "Molière": 12.9}, "of_the_methods_but_Hartree–Fock": {"spread_in_%_of_r²SCAN's_distance": 0.8, "against_ZBL": "all stop the atoms closer together"}}, {"energy_eV": 300, "distance_Å": {"r²SCAN": 0.721, "LDA": 0.719, "PBE0": 0.721, "ωB97M-V": 0.722, "Hartree–Fock": 0.723, "MP2": 0.721, "CCSD(T)": 0.721, "ZBL": 0.78, "Kr–C": 0.755, "Molière": 0.822}, "formulas'_errors_in_%_of_r²SCAN's_distance": {"ZBL": 8.1, "Kr–C": 4.7, "Molière": 13.9}, "of_the_methods_but_Hartree–Fock": {"spread_in_%_of_r²SCAN's_distance": 0.3, "against_ZBL": "all stop the atoms closer together"}}, {"energy_eV": 1000, "distance_Å": {"r²SCAN": 0.515, "LDA": 0.514, "PBE0": 0.515, "ωB97M-V": 0.515, "Hartree–Fock": 0.515, "ZBL": 0.543, "Kr–C": 0.528, "Molière": 0.571}, "formulas'_errors_in_%_of_r²SCAN's_distance": {"ZBL": 5.5, "Kr–C": 2.7, "Molière": 10.9}, "of_the_methods_but_Hartree–Fock": {"spread_in_%_of_r²SCAN's_distance": 0.2, "against_ZBL": "all stop the atoms closer together"}}, {"energy_eV": 3000, "distance_Å": {"r²SCAN": 0.3523, "LDA": 0.352, "PBE0": 0.3523, "ωB97M-V": 0.3524, "Hartree–Fock": 0.3523, "ZBL": 0.3696, "Kr–C": 0.3608, "Molière": 0.3754}, "formulas'_errors_in_%_of_r²SCAN's_distance": {"ZBL": 4.9, "Kr–C": 2.4, "Molière": 6.5}, "of_the_methods_but_Hartree–Fock": {"spread_in_%_of_r²SCAN's_distance": 0.1, "against_ZBL": "all stop the atoms closer together"}}]}, "momentum_transfer_cross_section": {"about": "The classical scattering integral of 1 − cos θ over the impact area, at that energy in the centre-of-mass frame, by our own quadrature. A calculated curve counts only where it's positive, so the pair's attraction is left out. The nuclear stopping is the energy that the moving atom loses to one at rest, integrated over the impact area, and so is that area times half its loss in a head-on collision. It's for the elements' mean masses, and leaves out electronic stopping.", "values": [{"energy_eV": 100, "area_Å²": {"r²SCAN": 3.33, "LDA": 3.28, "PBE0": 3.33, "ωB97M-V": 3.34, "Hartree–Fock": 3.42, "MP2": 3.33, "CCSD(T)": 3.34, "ZBL": 3.99, "Kr–C": 3.69, "Molière": 4.19}, "formulas'_errors_in_%_of_r²SCAN's_area": {"ZBL": 19.6, "Kr–C": 10.6, "Molière": 25.8}, "nuclear_stopping": {"Ne on Re": {"energy_in_the_laboratory_eV": 111, "eV_Å²": {"r²SCAN": 65.2, "ZBL": 77.9}}, "Re on Ne": {"energy_in_the_laboratory_eV": 1023, "eV_Å²": {"r²SCAN": 601.0, "ZBL": 719.0}}}}, {"energy_eV": 300, "area_Å²": {"r²SCAN": 1.98, "LDA": 1.96, "PBE0": 1.97, "ωB97M-V": 1.98, "Hartree–Fock": 1.99, "MP2": 1.97, "CCSD(T)": 1.97, "ZBL": 2.33, "Kr–C": 2.18, "Molière": 2.56}, "formulas'_errors_in_%_of_r²SCAN's_area": {"ZBL": 17.8, "Kr–C": 10.3, "Molière": 29.6}, "nuclear_stopping": {"Ne on Re": {"energy_in_the_laboratory_eV": 333, "eV_Å²": {"r²SCAN": 116.0, "ZBL": 137.0}}, "Re on Ne": {"energy_in_the_laboratory_eV": 3068, "eV_Å²": {"r²SCAN": 1070.0, "ZBL": 1260.0}}}}, {"energy_eV": 1000, "area_Å²": {"r²SCAN": 1.04, "LDA": 1.04, "PBE0": 1.04, "ωB97M-V": 1.04, "Hartree–Fock": 1.04, "ZBL": 1.18, "Kr–C": 1.11, "Molière": 1.32}, "formulas'_errors_in_%_of_r²SCAN's_area": {"ZBL": 13.3, "Kr–C": 7.0, "Molière": 26.6}, "nuclear_stopping": {"Ne on Re": {"energy_in_the_laboratory_eV": 1108, "eV_Å²": {"r²SCAN": 203.0, "ZBL": 230.0}}, "Re on Ne": {"energy_in_the_laboratory_eV": 10227, "eV_Å²": {"r²SCAN": 1880.0, "ZBL": 2130.0}}}}, {"energy_eV": 3000, "area_Å²": {"r²SCAN": 0.52, "LDA": 0.519, "PBE0": 0.519, "ωB97M-V": 0.52, "Hartree–Fock": 0.52, "ZBL": 0.574, "Kr–C": 0.546, "Molière": 0.617}, "formulas'_errors_in_%_of_r²SCAN's_area": {"ZBL": 10.4, "Kr–C": 5.1, "Molière": 18.7}, "nuclear_stopping": {"Ne on Re": {"energy_in_the_laboratory_eV": 3325, "eV_Å²": {"r²SCAN": 305.0, "ZBL": 337.0}}, "Re on Ne": {"energy_in_the_laboratory_eV": 30682, "eV_Å²": {"r²SCAN": 2810.0, "ZBL": 3110.0}}}}]}, "electronic_states": {"about": "In r²SCAN. The screening is the energy as a share of the bare nuclei's repulsion. The spin is the excess of electrons with one spin over those with the other, or 2S. Where S² is well over S(S + 1), the determinant mixes several spin states, and its spin needn't be the true ground state's. Other methods' spins are given where their lowest configuration's differs. A dipole is positive if the second atom's end is. The next configuration's energy is over the lowest's, and is given only where one that was run lies within 1 eV. It has to differ in its numbers of σ, π, δ or φ electrons, or of doubly filled orbitals.", "values": [{"distance_Å": 0.25, "screening": 0.166, "electrons": "30 σ, 35 π, 16 δ, 4 φ", "spin": 1, "S²": 0.77, "highest_filled_level_eV": -4.7, "dipole_D": 0.16, "starts_tried": 8}, {"distance_Å": 0.3, "screening": 0.128, "electrons": "31 σ, 34 π, 16 δ, 4 φ", "spin": 3, "S²": 3.75, "highest_filled_level_eV": -5.36, "dipole_D": 1.21, "starts_tried": 11}, {"distance_Å": 0.35, "screening": 0.099, "electrons": "31 σ, 34 π, 16 δ, 4 φ", "spin": 3, "S²": 3.75, "highest_filled_level_eV": -5.14, "dipole_D": 1.06, "starts_tried": 11}, {"distance_Å": 0.4, "screening": 0.0783, "electrons": "31 σ, 34 π, 16 δ, 4 φ", "spin": 3, "S²": 3.75, "highest_filled_level_eV": -5.11, "dipole_D": 0.77, "starts_tried": 11}, {"distance_Å": 0.45, "screening": 0.0629, "electrons": "31 σ, 34 π, 16 δ, 4 φ", "spin": 3, "S²": 3.76, "highest_filled_level_eV": -5.01, "dipole_D": 0.15, "starts_tried": 11}, {"distance_Å": 0.5, "screening": 0.0508, "electrons": "31 σ, 34 π, 16 δ, 4 φ", "spin": 3, "S²": 3.76, "highest_filled_level_eV": -4.84, "dipole_D": -0.76, "starts_tried": 13}, {"distance_Å": 0.6, "screening": 0.0331, "electrons": "31 σ, 34 π, 16 δ, 4 φ", "spin": 3, "S²": 3.76, "highest_filled_level_eV": -4.38, "dipole_D": -0.27, "spin_in_other_methods": {"LDA": 1, "ωB97M-V": 1, "CCSD(T)": 1}, "next_configuration_eV": 0.23, "starts_tried": 13}, {"distance_Å": 0.7, "screening": 0.0218, "electrons": "32 σ, 33 π, 16 δ, 4 φ", "spin": 1, "S²": 0.79, "highest_filled_level_eV": -3.97, "dipole_D": -1.86, "next_configuration_eV": 0.72, "starts_tried": 12}, {"distance_Å": 0.8, "screening": 0.0148, "electrons": "32 σ, 33 π, 16 δ, 4 φ", "spin": 1, "S²": 0.77, "highest_filled_level_eV": -3.5, "dipole_D": -1.93, "next_configuration_eV": 0.5, "starts_tried": 11}, {"distance_Å": 0.9, "screening": 0.0104, "electrons": "32 σ, 33 π, 16 δ, 4 φ", "spin": 1, "S²": 0.76, "highest_filled_level_eV": -3.13, "dipole_D": -2.27, "next_configuration_eV": 0.48, "starts_tried": 11}, {"distance_Å": 1.0, "screening": 0.00742, "electrons": "32 σ, 33 π, 16 δ, 4 φ", "spin": 1, "S²": 0.76, "highest_filled_level_eV": -2.81, "dipole_D": -3.46, "next_configuration_eV": 0.94, "starts_tried": 14}, {"distance_Å": 1.1, "screening": 0.00529, "electrons": "32 σ, 33 π, 16 δ, 4 φ", "spin": 1, "S²": 0.77, "highest_filled_level_eV": -2.98, "dipole_D": -3.46, "starts_tried": 14}, {"distance_Å": 1.2, "screening": 0.00377, "electrons": "32 σ, 34 π, 15 δ, 4 φ", "spin": 3, "S²": 3.78, "highest_filled_level_eV": -3.69, "dipole_D": -3.44, "spin_in_other_methods": {"LDA": 1, "PBE0": 1, "ωB97M-V": 1, "MP2": 1, "CCSD(T)": 1}, "next_configuration_eV": 0.16, "starts_tried": 21}, {"distance_Å": 1.3, "screening": 0.00262, "electrons": "32 σ, 34 π, 15 δ, 4 φ", "spin": 3, "S²": 3.78, "highest_filled_level_eV": -3.7, "dipole_D": -2.84, "starts_tried": 22}, {"distance_Å": 1.4, "screening": 0.00184, "electrons": "32 σ, 34 π, 15 δ, 4 φ", "spin": 3, "S²": 3.78, "highest_filled_level_eV": -3.54, "dipole_D": -2.43, "starts_tried": 23}, {"distance_Å": 1.5, "screening": 0.00132, "electrons": "32 σ, 34 π, 15 δ, 4 φ", "spin": 3, "S²": 3.77, "highest_filled_level_eV": -3.47, "dipole_D": -2.15, "spin_in_other_methods": {"Hartree–Fock": 5}, "next_configuration_eV": 0.62, "starts_tried": 23}, {"distance_Å": 1.6, "screening": 0.000994, "electrons": "32 σ, 34 π, 15 δ, 4 φ", "spin": 3, "S²": 3.78, "highest_filled_level_eV": -3.46, "dipole_D": -1.96, "spin_in_other_methods": {"PBE0": 5, "ωB97M-V": 5, "Hartree–Fock": 5, "MP2": 5, "CCSD(T)": 5}, "next_configuration_eV": 0.16, "starts_tried": 24}, {"distance_Å": 1.8, "screening": 0.00053, "electrons": "33 σ, 34 π, 14 δ, 4 φ", "spin": 5, "S²": 8.79, "highest_filled_level_eV": -4.4, "dipole_D": -3.18, "next_configuration_eV": 0.81, "starts_tried": 18}, {"distance_Å": 2.0, "screening": 0.000293, "electrons": "33 σ, 34 π, 14 δ, 4 φ", "spin": 5, "S²": 8.79, "highest_filled_level_eV": -4.45, "dipole_D": -2.37, "starts_tried": 16}, {"distance_Å": 2.2, "screening": 0.000171, "electrons": "33 σ, 34 π, 14 δ, 4 φ", "spin": 5, "S²": 8.79, "highest_filled_level_eV": -4.48, "dipole_D": -1.78, "starts_tried": 16}, {"distance_Å": 2.4, "screening": 0.000103, "electrons": "33 σ, 34 π, 14 δ, 4 φ", "spin": 5, "S²": 8.79, "highest_filled_level_eV": -4.56, "dipole_D": -1.34, "starts_tried": 17}, {"distance_Å": 2.6, "screening": 6.29e-05, "electrons": "33 σ, 34 π, 14 δ, 4 φ", "spin": 5, "S²": 8.79, "highest_filled_level_eV": -4.64, "dipole_D": -0.99, "starts_tried": 17}, {"distance_Å": 2.8, "screening": 3.79e-05, "electrons": "33 σ, 34 π, 14 δ, 4 φ", "spin": 5, "S²": 8.79, "highest_filled_level_eV": -4.72, "dipole_D": -0.72, "starts_tried": 17}, {"distance_Å": 3.0, "screening": 2.22e-05, "electrons": "33 σ, 34 π, 14 δ, 4 φ", "spin": 5, "S²": 8.79, "highest_filled_level_eV": -4.78, "dipole_D": -0.51, "starts_tried": 13}, {"distance_Å": 3.25, "screening": 1.05e-05, "electrons": "33 σ, 34 π, 14 δ, 4 φ", "spin": 5, "S²": 8.79, "highest_filled_level_eV": -4.83, "dipole_D": -0.31, "starts_tried": 13}]}, "convergence_with_the_basis": [{"distance_Å": 0.35, "r²SCAN_eV": {"double_zeta": 3082.9, "triple_zeta": 3054.2, "quadruple_zeta": 3050.9}, "triple_over_quadruple_in_%": 0.1}, {"distance_Å": 0.7, "r²SCAN_eV": {"double_zeta": 342.8, "triple_zeta": 336.6, "quadruple_zeta": 335.7}, "triple_over_quadruple_in_%": 0.3}, {"distance_Å": 1.2, "r²SCAN_eV": {"double_zeta": 34.51, "triple_zeta": 33.91, "quadruple_zeta": 33.74}, "triple_over_quadruple_in_%": 0.5}, {"distance_Å": 1.8, "r²SCAN_eV": {"double_zeta": 3.233, "triple_zeta": 3.182, "quadruple_zeta": 3.174}, "triple_over_quadruple_in_%": 0.3}], "against_VASP": {"about": "How close VASP's PAW files can come. These are other runs than those above: r²SCAN without spin and with Fermi smearing of 0.3 eV, for the pair and its atoms, so that both codes treat spin and occupations alike. The values are free energies. VASP had its PBE-made files, a cubic box of 11 Å and the stated cutoff. Its error is against PySCF with all electrons, and includes those of its frozen cores, its overlapping spheres, its cutoff and its box, and that of PySCF's basis. The box's reached 3.5% in tests with Cs, at 3 eV. VASP's error is given as a percentage only where the all-electron repulsion is over 3 eV. A null is a run that didn't converge or finish, as VASP's may not where its spheres overlap far.", "values": [{"distance_Å": 0.9, "all_electrons_eV": 121.5, "VASP_eV": {"Ne and Re at 400 eV": 106.5, "Ne and Re_pv at 400 eV": 166.2, "Ne_GW and Re_sv_GW at 900 eV": 143.1}, "error_in_%": {"Ne and Re at 400 eV": -12.4, "Ne and Re_pv at 400 eV": 36.7, "Ne_GW and Re_sv_GW at 900 eV": 17.8}}, {"distance_Å": 1.0, "all_electrons_eV": 76.89, "VASP_eV": {"Ne and Re at 400 eV": 67.52, "Ne and Re_pv at 400 eV": 101.4, "Ne_GW and Re_sv_GW at 900 eV": 87.25}, "error_in_%": {"Ne and Re at 400 eV": -12.2, "Ne and Re_pv at 400 eV": 31.9, "Ne_GW and Re_sv_GW at 900 eV": 13.5}}, {"distance_Å": 1.1, "all_electrons_eV": 48.88, "VASP_eV": {"Ne and Re at 400 eV": 43.33, "Ne and Re_pv at 400 eV": 61.06, "Ne_GW and Re_sv_GW at 900 eV": 53.04}, "error_in_%": {"Ne and Re at 400 eV": -11.4, "Ne and Re_pv at 400 eV": 24.9, "Ne_GW and Re_sv_GW at 900 eV": 8.5}}, {"distance_Å": 1.2, "all_electrons_eV": 31.01, "VASP_eV": {"Ne and Re at 400 eV": 28.2, "Ne and Re_pv at 400 eV": 36.52, "Ne_GW and Re_sv_GW at 900 eV": 32.45}, "error_in_%": {"Ne and Re at 400 eV": -9.1, "Ne and Re_pv at 400 eV": 17.8, "Ne_GW and Re_sv_GW at 900 eV": 4.6}}, {"distance_Å": 1.3, "all_electrons_eV": 19.59, "VASP_eV": {"Ne and Re at 400 eV": 18.41, "Ne and Re_pv at 400 eV": 21.93, "Ne_GW and Re_sv_GW at 900 eV": 20.1}, "error_in_%": {"Ne and Re at 400 eV": -6.0, "Ne and Re_pv at 400 eV": 11.9, "Ne_GW and Re_sv_GW at 900 eV": 2.6}}, {"distance_Å": 1.4, "all_electrons_eV": 12.26, "VASP_eV": {"Ne and Re at 400 eV": 11.89, "Ne and Re_pv at 400 eV": 13.24, "Ne_GW and Re_sv_GW at 900 eV": 12.52}, "error_in_%": {"Ne and Re at 400 eV": -3.1, "Ne and Re_pv at 400 eV": 8.0, "Ne_GW and Re_sv_GW at 900 eV": 2.1}}, {"distance_Å": 1.5, "all_electrons_eV": 7.598, "VASP_eV": {"Ne and Re at 400 eV": 7.574, "Ne and Re_pv at 400 eV": 8.053, "Ne_GW and Re_sv_GW at 900 eV": 7.77}, "error_in_%": {"Ne and Re at 400 eV": -0.3, "Ne and Re_pv at 400 eV": 6.0, "Ne_GW and Re_sv_GW at 900 eV": 2.3}}, {"distance_Å": 1.6, "all_electrons_eV": 4.681, "VASP_eV": {"Ne and Re at 400 eV": 4.778, "Ne and Re_pv at 400 eV": 4.936, "Ne_GW and Re_sv_GW at 900 eV": 4.789}, "error_in_%": {"Ne and Re at 400 eV": 2.1, "Ne and Re_pv at 400 eV": 5.5, "Ne_GW and Re_sv_GW at 900 eV": 2.3}}, {"distance_Å": 1.8, "all_electrons_eV": 1.814, "VASP_eV": {"Ne and Re at 400 eV": 1.897, "Ne and Re_pv at 400 eV": 1.944, "Ne_GW and Re_sv_GW at 900 eV": 1.842}}, {"distance_Å": 2.0, "all_electrons_eV": 0.807, "VASP_eV": {"Ne and Re at 400 eV": 0.832, "Ne and Re_pv at 400 eV": 0.871, "Ne_GW and Re_sv_GW at 900 eV": 0.814}}]}, "run_times": ["a free atom's levels in PySCF, in r²SCAN and then Hartree–Fock, to choose its frozen core, 2 runs (1 atoms): 2 to 19 s each on 16 vCPUs (AMD EPYC).", "all-electron runs of a free atom in PySCF: a search of its configurations in r²SCAN, and then LDA, PBE0, ωB97M-V, Hartree–Fock, MP2 and CCSD(T), 2 runs (1 atoms): 15 to 233 s each on 16 vCPUs (AMD EPYC).", "all-electron runs of the pair at each distance in PySCF: a search of its configurations in r²SCAN, and then LDA, PBE0, ωB97M-V, Hartree–Fock, MP2 and CCSD(T) (2 atoms): 3,645 s on 32 vCPUs (AMD EPYC).", "a search of the pair's configurations, in all-electron Hartree–Fock in PySCF (2 atoms): 2,153 s on 16 vCPUs (AMD EPYC).", "all-electron runs of a free atom in PySCF, from each high-spin filling of its s and d orbitals: r²SCAN, LDA, PBE0, ωB97M-V, Hartree–Fock, MP2 and CCSD(T) (1 atoms): 267 s on 16 vCPUs (Intel Xeon).", "all-electron r²SCAN single points without spin in PySCF, of the pair and its atoms (2 atoms): 101 s on 16 vCPUs (Intel Xeon)."]}